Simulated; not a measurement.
{"material": "amorphous Co₄₄Fe₃₃B₂₃", "nominal_atomic_percent": {"B": 23.0, "Co": 44.0, "Fe": 33.0}, "how_its_cells_were_made": "The learned potential PET-OMat-S 1.0 cooled 4 melts of about 100 atoms (starting temperature 2300 to 2900 K) at 63 to 80 K/ps, with its pressure corrected to DFT's, to 45% of their starting temperature, and then to 300 K in a few ps. VASP, in r²SCAN at one k-point, with collinear spin from a ferromagnetic start, then relaxed each glass's atoms and volume at 0 K. So fast a quench leaves more disorder than a real glass has, and the composition may really crystallise or unmix.", "cell": "Number 3 of 4. One cell's values scatter about the glass's.", "atoms_in_the_cell": {"B": 23, "Co": 43, "Fe": 32}, "structure": {"method": "A learned potential's quench, relaxed in r²SCAN by VASP.", "cubic_cell_side_angstrom": 9.891, "positions_angstrom": {"B": [[2.89, 8.83, 7.01], [0.03, 8.29, 6.26], [7.2, 8.93, 3.79], [0.67, 5.11, 8.98], [1.98, 1.25, 3.97], [5.28, 8.09, 9.03], [4.22, 3.18, 5.18], [9.01, 1.19, 5.27], [4.46, 1.54, 1.6], [5.88, 9.46, 6.49], [9.23, 4.36, 5.28], [0.95, 3.55, 2.35], [7.96, 7.51, 9.4], [3.24, 4.09, 6.35], [3.62, 3.72, 9.24], [8.04, 5.44, 1.96], [7.32, 3.36, 0.17], [0.05, 0.74, 3.71], [4.74, 6.41, 9.43], [0.47, 8.63, 1.32], [4.55, 7.71, 0.74], [6.37, 5.71, 2.61], [1.67, 6.01, 4.33]], "Co": [[9.36, 3.31, 9.24], [4.65, 0.05, 8.08], [9.67, 6.52, 5.39], [4.6, 7.77, 6.62], [5.55, 4.41, 6.12], [9.13, 8.97, 4.57], [5.48, 4.47, 9.65], [3.24, 7.86, 8.84], [6.09, 0.56, 2.74], [8.84, 9.87, 7.0], [9.87, 4.98, 3.49], [4.34, 2.81, 7.58], [1.55, 3.47, 0.43], [7.11, 0.5, 5.19], [9.37, 4.77, 7.32], [4.01, 5.38, 7.79], [8.79, 3.51, 1.73], [7.09, 3.79, 8.03], [2.52, 7.67, 1.38], [7.48, 4.44, 3.79], [2.56, 0.88, 7.5], [1.84, 7.78, 5.48], [4.46, 9.66, 0.5], [5.77, 6.44, 4.58], [2.27, 1.82, 2.06], [2.29, 5.41, 2.39], [1.33, 4.57, 5.7], [3.08, 9.63, 4.93], [3.37, 7.41, 3.62], [4.49, 5.97, 1.71], [2.47, 2.26, 5.7], [1.36, 9.43, 2.95], [3.19, 1.77, 9.63], [0.69, 1.3, 8.76], [8.34, 5.43, 9.53], [8.76, 7.32, 1.32], [9.17, 9.28, 9.57], [6.05, 2.54, 4.51], [1.07, 8.86, 7.86], [4.03, 1.82, 3.64], [7.92, 2.94, 5.83], [6.42, 6.41, 8.04], [6.14, 3.06, 2.05]], "Fe": [[5.88, 7.89, 2.53], [6.45, 1.57, 7.21], [3.54, 5.8, 5.29], [3.85, 3.55, 1.43], [0.14, 2.49, 6.75], [7.98, 6.92, 3.62], [6.97, 8.86, 8.1], [0.62, 7.27, 3.03], [6.78, 9.08, 0.54], [3.69, 9.61, 2.63], [8.6, 9.41, 2.33], [8.14, 1.46, 8.72], [5.25, 8.93, 4.56], [4.64, 1.1, 5.86], [7.55, 5.51, 6.04], [6.53, 6.56, 0.68], [8.96, 7.18, 7.69], [7.32, 7.95, 5.88], [1.72, 6.32, 7.4], [7.65, 1.42, 1.05], [0.75, 7.25, 9.58], [0.98, 0.31, 5.73], [8.07, 1.86, 3.42], [2.51, 3.71, 3.83], [0.13, 1.39, 1.39], [0.3, 5.37, 1.14], [5.62, 1.93, 9.65], [2.72, 5.56, 9.82], [1.94, 9.69, 0.24], [4.82, 4.5, 3.55], [1.93, 3.6, 7.96], [0.31, 2.68, 4.23]]}}, "density": {"method": "The volume that VASP's r²SCAN gave after the learned potential's quench.", "known_error": "Against 31 measured amorphous metals it was 3% high on average, and its root-mean-square error in a change was 9%.", "g_per_cm3": 7.84}}